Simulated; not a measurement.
{"formula": "BAs", "space_group": "F-43m", "property": "a dopant's or impurity's charge states, levels and formation energy", "of": {"defect": "interstitial Ru"}, "series": ["Guests between the atoms in BAs (F-43m)", "Ru between the atoms in different crystals"], "results": {"r²SCAN": {"method": {"name": "r²SCAN supercell at one k-point, searched from several starting structures in PBEsol, corrected for its size, and set against HSE06's band edges, with the energies of the states that are stable or nearly so from a larger supercell of 128 atoms at four k-points", "program": "VASP 6.6.1 for the supercells and the alignment of the band edges, and our DFT code for the host's permittivities, gap in HSE06 and competing phases, with our own scripts for the search, the relaxations and the size correction", "known_error": "As it's run here, against 10 measured levels of interstitials (all in Si or Ge), this method was 0.08 eV off on average, or 7% of the gap (18% at worst), where guessing mid-gap is 27% off. Any that it didn't find in the gap (2) count as at its edge. That passed our mark. As it's run here, against 33 measured levels of 4d and 5d metals on a site (21 in Si or Ge), this method was 0.18 eV off on average, or 14% of the gap (35% at worst), and mostly too high, where guessing mid-gap is 26% off. Any that it didn't find in the gap (5) count as at its edge. That passed our mark. The tests of the method as it's run here weren't blind: the calculation, and our rules for which values count, were refined after results on those cases had been seen, though nothing was fitted to them. Formation energies were checked only for 8 interstitial 3d metals in Si, and were 0.43 eV (16%) from measured ones on average, and mostly too low.", "formation_energies": "They are VASP's, all lowered by 0.12 eV, which is our DFT code's difference from it on single points at a charge of 0, each with its own elements. That is because VASP's PAW files here are lighter."}, "values": {"host_band_gap_in_HSE06_eV": 1.83, "stable_charges": [1, 0, -1], "transition_levels": [{"charges": "+1/0", "above_valence_band_eV": 0.51, "below_conduction_band_eV": 1.32}, {"charges": "0/-1", "above_valence_band_eV": 1.68, "below_conduction_band_eV": 0.14}], "formation_energy_with_fermi_level_at_valence_band_top_eV": {"+2": 5.83, "+1": 5.82, "0": 6.33, "-1": 8.02, "-2": 10.28}, "formation_energy_with_fermi_level_in_mid_gap_eV": 6.33, "growth_for_these_energies": {"favours_the_defect": "most", "chemical_potentials_from_elements_at_0_K_eV": {"Ru": -1.35}, "in_equilibrium_with": ["the phases into which the crystal would decompose, in its place", "elemental As", "solid RuAs₂ from the Materials Project"]}, "unpaired_electrons": {"+1": 1, "0": 2, "-1": 1}}, "bader_charges": {"method": "Bader's partition of r²SCAN's density in our DFT code, on VASP's structures and spins, in units of e. They are usually much smaller than formal charges.", "by_the_cell's_charge": {"+1": {"guest": -0.05, "nearest_neighbours": [{"element": "B", "count": 4, "mean_charge": 0.14, "in_the_perfect_crystal": 0.21}, {"element": "As", "count": 2, "mean_charge": -0.2, "in_the_perfect_crystal": -0.21}]}, "0": {"guest": -0.06, "nearest_neighbours": [{"element": "B", "count": 4, "mean_charge": 0.13, "in_the_perfect_crystal": 0.21}, {"element": "As", "count": 6, "mean_charge": -0.24, "in_the_perfect_crystal": -0.21}]}, "−1": {"guest": -0.19, "nearest_neighbours": [{"element": "B", "count": 4, "mean_charge": 0.11, "in_the_perfect_crystal": 0.21}, {"element": "As", "count": 6, "mean_charge": -0.22, "in_the_perfect_crystal": -0.21}]}}}, "second_code": {"method": "Our DFT code repeated the stable states in r²SCAN as single points on VASP's structures and spins, with its own PAW files and its own energies of the elements. It then searched each for a lower electronic state, with the spin free and the atoms held. The structures, the band edges, any change in a larger supercell and any hydrogen-like estimate are taken from the first calculation, so those aren't checked.", "levels_above_valence_band": {"(+1/0)": {"VASP_eV": 0.51, "dft_eV": 0.51, "difference_as_percent_of_the_gap": -0.1}, "(0/−1)": {"VASP_eV": 1.68, "dft_eV": 1.67, "difference_as_percent_of_the_gap": -0.8}}, "formation_energy_from_the_elements_in_mid_gap": {"VASP_eV": 5.11, "dft_eV": 4.99, "difference_as_percent": -2.4}, "search_by_charge": {"+1": "It found no state more than 0.05 eV lower.", "0": "It found no state more than 0.05 eV lower.", "−1": "It found no state more than 0.05 eV lower."}}}, "HSE06": {"method": {"name": "HSE06 supercell at one k-point, with the atoms relaxed from where r²SCAN left them after a search in PBEsol, and corrected for its size, with r²SCAN's changes of energy in a larger supercell of 128 atoms at four k-points", "program": "Our DFT code, after the semilocal runs in VASP 6.6.1, with our own scripts for the search, the relaxations and the size correction", "known_error": "As it's run here, against 9 measured levels of interstitials (all in Si or Ge), this method was 0.13 eV off on average, or 12% of the gap (28% at worst), where guessing mid-gap is 26% off. Any that it didn't find in the gap (2) count as at its edge. That missed our pass mark, since it lacked over a fifth of the levels. It gave no value for 1 more. As it's run here, against 33 measured levels of 4d and 5d metals on a site (21 in Si or Ge), this method was 0.12 eV off on average, or 10% of the gap (32% at worst), and mostly too high, where guessing mid-gap is 26% off. Any that it didn't find in the gap (6) count as at its edge. That passed our mark. The tests of the method as it's run here weren't blind: the calculation, and our rules for which values count, were refined after results on those cases had been seen, though nothing was fitted to them."}, "values": {"host_band_gap_eV": 1.83, "stable_charges": [1, 0, -1], "transition_levels": [{"charges": "+1/0", "above_valence_band_eV": 0.43, "below_conduction_band_eV": 1.4}, {"charges": "0/-1", "above_valence_band_eV": 1.69, "below_conduction_band_eV": 0.13}]}}, "DD-RSH-CAM": {"method": {"name": "DD-RSH-CAM supercell at one k-point, with the atoms relaxed from where r²SCAN left them after a search in PBEsol, and corrected for its size, with r²SCAN's changes of energy in a larger supercell of 128 atoms at four k-points", "program": "Our DFT code, after the semilocal runs in VASP 6.6.1, with our own scripts for the search, the relaxations and the size correction", "known_error": "As it's run here, against 9 measured levels of interstitials (all in Si or Ge), this method was 0.23 eV off on average, or 20% of the gap (54% at worst), and mostly too high, where guessing mid-gap is 26% off. Any that it didn't find in the gap (2) count as at its edge. That missed our pass mark, since it lacked over a fifth of the levels. It gave no value for 1 more. As it's run here, against 31 measured levels of 4d and 5d metals on a site (21 in Si or Ge), this method was 0.17 eV off on average, or 13% of the gap (32% at worst), and mostly too high, where guessing mid-gap is 25% off. Any that it didn't find in the gap (6) count as at its edge. That passed our mark. It gave no value for 2 more. The tests of the method as it's run here weren't blind: the calculation, and our rules for which values count, were refined after results on those cases had been seen, though nothing was fitted to them."}, "values": {"host_band_gap_eV": 1.79, "stable_charges": [1, 0, -1], "transition_levels": [{"charges": "+1/0", "above_valence_band_eV": 0.35, "below_conduction_band_eV": 1.44}, {"charges": "0/-1", "above_valence_band_eV": 1.73, "below_conduction_band_eV": 0.07}]}}}, "formation_energy_from_the_elements_in_mid_gap": {"about": "The guest comes from its element at 0 K, and any atom that it replaces returns to its own, so no compound limits their chemical potentials. The Fermi level is in the middle of HSE06's gap, and each method has its own lowest charge there. The elements have r²SCAN's structures and magnetic orders in each method, but for weak moments and moves worth under 0.05 eV, and any change that r²SCAN found in a larger supercell is added in each. Unless it's noted otherwise, the r²SCAN and rev-vdW-DF2 values are VASP's, shifted by our DFT code's difference from it on single points in r²SCAN. The HSE06 value comes from the same code and supercells as its levels, with no dispersion forces. The rev-vdW-DF2 value comes from single points in VASP on r²SCAN's structures and spins, at each charge within 0.5 eV of the lowest in r²SCAN. HSE06's and rev-vdW-DF2's formation energies haven't been checked against measurements. HSE06's value rests on elemental Ru, and a hybrid is poorly suited to a metal with partly filled d bands.", "r²SCAN": {"program": "VASP, shifted towards our DFT code", "charge": 0, "energy_eV": 4.99}, "HSE06": {"program": "our DFT code", "charge": 0, "energy_eV": 4.56, "by_charge_with_fermi_level_at_valence_band_top_eV": {"+1": 4.13, "0": 4.56, "−1": 6.26}}, "rev-vdW-DF2": {"program": "VASP, shifted towards our DFT code", "charge": 0, "energy_eV": 5.11}, "agreement": {"on_the_sign": "they agree", "spread_eV": 0.55, "spread_as_percent_of_the_mean_size": 11}}, "explaining_quantities": {"about": "These are for the first supercell, and the charges that came out stable, except those whose energy is only an estimate. Each functional relaxes from the last one's structure, and stops once it's predicted to gain under 8 meV more (16 in r²SCAN, after its first step), so distances may be a few hundredths of an Å off its own minimum, or still the last one's. One k-point can split bonds that should be equal, by as much as 6% for a soft centre in a narrow gap, and so a splitting of that size doesn't show a real distortion. A guest's move off its site may be false too. Orbitals are Kohn–Sham ones at the supercell's one k-point, which misses the band edges, and count from that functional's own valence-band top with no correction for the cell's charge, so they aren't transition levels. The nearest atoms needn't all be bonded.", "host_band_edges_on_r²SCAN's_structure_with_the_mean_potentials_aligned": {"r²SCAN": {"valence_band_top_eV": 0.0, "conduction_band_bottom_eV": 1.37}, "HSE06": {"valence_band_top_eV": -0.3, "conduction_band_bottom_eV": 1.52}}, "host_static_permittivity_in_r²SCAN_principal_values": [9.4, 9.4, 9.4], "r²SCAN": {"moments_and_shares": "within VASP's atomic spheres", "by_charge": {"+1": {"no_atom_moved_in_this_functional": true, "nearest_atoms_Å": {"B": [2.0, 2.25, 2.25, 2.26], "As": [2.38, 2.44, 2.49]}, "largest_move_of_a_host_atom_Å": 0.33, "the_cell's_moment_μB": 1, "moment_on_the_guest_μB": 0.59, "highest_filled_orbital": {"eV": 0.14, "percent_on_the_guest": 50}, "lowest_empty_orbital": {"eV": 0.86, "percent_on_the_guest": 38}}, "0": {"no_atom_moved_in_this_functional": true, "nearest_atoms_Å": {"B": [2.15, 2.15, 2.19, 2.19], "As": [2.48, 2.49, 2.5, 2.5, 2.5, 2.52]}, "largest_move_of_a_host_atom_Å": 0.11, "the_cell's_moment_μB": 2, "moment_on_the_guest_μB": 1.05, "highest_filled_orbital": {"eV": 0.48, "percent_on_the_guest": 43}, "lowest_empty_orbital": {"eV": 1.28, "percent_on_the_guest": 53}}, "-1": {"no_atom_moved_in_this_functional": true, "nearest_atoms_Å": {"B": [2.14, 2.15, 2.22, 2.22], "As": [2.44, 2.48, 2.48, 2.48, 2.49, 2.54]}, "largest_move_of_a_host_atom_Å": 0.13, "the_cell's_moment_μB": 1, "moment_on_the_guest_μB": 0.54, "highest_filled_orbital": {"eV": 1.17, "percent_on_the_guest": 52}, "lowest_empty_orbital": {"eV": 1.49, "percent_on_the_guest": 50}}}}, "HSE06": {"moments_and_shares": "Hirshfeld's and Voronoi's, in our DFT code", "by_charge": {"+1": {"nearest_atoms_Å": {"B": [1.98, 2.26, 2.26, 2.27], "As": [2.36, 2.42]}, "largest_move_of_a_host_atom_Å": 0.32, "the_cell's_moment_μB": 1, "moment_on_the_guest_μB": 0.58, "highest_filled_orbital": {"eV": -0.05, "percent_on_the_guest": 33}, "lowest_empty_orbital": {"eV": 1.37, "percent_on_the_guest": 26}}, "0": {"nearest_atoms_Å": {"B": [2.14, 2.14, 2.19, 2.19], "As": [2.48, 2.5, 2.5, 2.5, 2.5, 2.52]}, "largest_move_of_a_host_atom_Å": 0.11, "the_cell's_moment_μB": 2, "moment_on_the_guest_μB": 1.07, "highest_filled_orbital": {"eV": 0.36, "percent_on_the_guest": 29}, "lowest_empty_orbital": {"eV": 1.92, "percent_on_the_guest": 31}}, "-1": {"nearest_atoms_Å": {"B": [2.13, 2.13, 2.22, 2.22], "As": [2.42, 2.48, 2.48, 2.48, 2.48, 2.54]}, "largest_move_of_a_host_atom_Å": 0.12, "the_cell's_moment_μB": 1, "moment_on_the_guest_μB": 0.54, "highest_filled_orbital": {"eV": 1.13, "percent_on_the_guest": 34}, "lowest_empty_orbital": {"eV": 2.16, "percent_on_the_guest": 29}}}}, "DD-RSH-CAM": {"moments_and_shares": "Hirshfeld's and Voronoi's, in our DFT code", "by_charge": {"+1": {"nearest_atoms_Å": {"B": [1.97, 2.26, 2.26, 2.27], "As": [2.36, 2.42]}, "largest_move_of_a_host_atom_Å": 0.32, "the_cell's_moment_μB": 1, "moment_on_the_guest_μB": 0.64, "highest_filled_orbital": {"eV": -0.19, "percent_on_the_guest": 30}, "lowest_empty_orbital": {"eV": 1.39, "percent_on_the_guest": 24}}, "0": {"nearest_atoms_Å": {"B": [2.14, 2.14, 2.18, 2.19], "As": [2.48, 2.5, 2.5, 2.5, 2.5, 2.53]}, "largest_move_of_a_host_atom_Å": 0.11, "the_cell's_moment_μB": 2, "moment_on_the_guest_μB": 1.14, "highest_filled_orbital": {"eV": 0.22, "percent_on_the_guest": 24}, "lowest_empty_orbital": {"eV": 2.02, "percent_on_the_guest": 27}}, "-1": {"nearest_atoms_Å": {"B": [2.13, 2.13, 2.21, 2.22], "As": [2.42, 2.48, 2.48, 2.48, 2.48, 2.53]}, "largest_move_of_a_host_atom_Å": 0.11, "the_cell's_moment_μB": 1, "moment_on_the_guest_μB": 0.6, "highest_filled_orbital": {"eV": 1.06, "percent_on_the_guest": 33}, "lowest_empty_orbital": {"eV": 2.22, "percent_on_the_guest": 26}}}}}, "structure": {"host": {"relaxed_in": "r²SCAN", "relaxed_by": "our DFT code", "cell": {"a": 4.784}, "sites": [["B", "4a", 0, 0, 0], ["As", "4c", 0.25, 0.25, 0.25]], "starting_structure": "a measured one from the Crystallography Open Database"}, "defect_in_r²SCAN": {"supercell_vectors_Å": [[-7.177, 0.0, 7.177], [0.0, 7.177, 7.177], [-7.177, 7.177, 0.0]], "the_16_nearest_atoms_from_the_guest_by_charge_Å": {"+1": [["B", -1.22, 0.84, -1.34], ["B", 1.42, 1.05, 1.39], ["B", -1.08, -1.44, 1.34], ["B", 1.35, -1.41, -1.13], ["As", 0.28, 2.35, 0.24], ["As", -2.42, -0.24, 0.14], ["As", 0.15, -0.23, -2.47], ["As", 0.11, -0.17, 2.58], ["As", 2.6, -0.18, 0.07], ["As", 0.13, -2.65, 0.07], ["B", -1.08, 3.41, 1.3], ["B", 1.34, 3.41, -1.13], ["B", -3.49, 1.04, 1.31], ["As", -2.27, 2.22, -2.3], ["B", 1.34, 1.03, -3.54], ["B", -3.49, -1.42, -1.14]], "0": [["B", 1.25, -1.26, -1.22], ["B", -1.25, 1.26, -1.22], ["B", 1.25, 1.26, 1.29], ["B", -1.25, -1.26, 1.29], ["As", 0.0, 0.0, -2.48], ["As", 2.49, 0.0, 0.01], ["As", -2.5, 0.0, 0.02], ["As", 0.0, -2.5, 0.02], ["As", 0.0, 2.5, 0.02], ["As", 0.0, 0.0, 2.52], ["B", 1.21, 1.21, -3.58], ["B", -1.21, -1.21, -3.58], ["B", 3.6, 1.21, -1.19], ["B", -3.6, -1.21, -1.19], ["B", 1.21, 3.61, -1.19], ["B", -1.22, -3.61, -1.19]], "-1": [["B", -1.25, 1.26, -1.2], ["B", 1.25, -1.28, -1.19], ["B", 1.23, 1.24, 1.36], ["B", -1.24, -1.25, 1.36], ["As", 0.0, 0.0, -2.44], ["As", 2.48, 0.0, 0.06], ["As", -2.48, -0.01, 0.06], ["As", -0.01, 2.48, 0.05], ["As", 0.0, -2.49, 0.05], ["As", -0.01, 0.0, 2.54], ["B", 1.2, 1.2, -3.55], ["B", -1.21, -1.21, -3.55], ["B", 3.6, 1.2, -1.14], ["B", 1.21, 3.6, -1.14], ["B", -3.6, -1.21, -1.15], ["B", -1.21, -3.61, -1.14]]}}}, "notes": {"on all the methods": ["Charges from +4 to −2 were calculated, in a supercell of 54 atoms whose images lie 10.1 Å apart. There, at one mean-value k-point, away from Γ, VASP relaxed 73 defect structures with PBEsol, and then, with r²SCAN, the best at each charge that the defect held. A relaxation stops, often at its first step in the second functional, once it is predicted to gain under 4 meV more in the first or 8 meV in the second (16 after its first step), and that gain is counted. One that runs out of steps may have up to 50 meV left. The size correction (after Kumagai and Oba) uses a static permittivity of 9.4. Of the structures in PBEsol, 44 began from random places, at charges of +2, +1, 0, −1 and −2. Where PBEsol left other forms near the best there, the lowest few were relaxed in r²SCAN too. That stage found no clearly lower state that is counted. Since the first supercell's size can decide between close structures, one more of them, at a charge of +1, was relaxed in r²SCAN in a larger one too. No clearly lower state came of that.", "Only its likeliest places and some random ones were calculated, so a lower one may have been missed.", "A guest that takes a host atom's site, and leaves that atom between the others, can count as this defect too, but the search often misses such forms. The values aren't compared with those of the two as separate defects, which may cost less.", "Only the nearest neighbours are listed, so longer bonds may be left out.", "Every value leaves out spin–orbit coupling, which in r²SCAN narrows the host's gap by 0.07 eV (5%).", "The host was relaxed with its symmetry kept. On a coarser k-mesh that both codes took, VASP's gap with the supercell's PAW files differs from our DFT code's in HSE06 by +0.004 eV (+0.2%), and in DD-RSH-CAM by +0.047 eV (+2.6%). The conduction-band bottom is set by our DFT code's gap, so depths below it from VASP's cells would change by as much against VASP's own.", "DD-RSH-CAM's share of exact exchange comes from the electronic permittivity in r²SCAN, and wasn't made self-consistent. Fitted to the screening in the random-phase approximation on r²SCAN's bands, its inverse range is 1.37 Å⁻¹.", "The search can still miss a lower structure. In 91 settled defects of a random sample, twelve further random starting structures at each charge that they held lowered the least energy at some Fermi level by over 0.1 eV in 11, in r²SCAN's first supercell. The median of those falls was 0.4 eV (17% of the gap), and the largest 1.9 eV. Counting unstable charges too, 27 of 424 states fell by over 0.1 eV. This record's values include no such further random structures.", "To scale any error here, 0.1 eV is 5.5% of this crystal's gap in HSE06. The tests and other runs of ours that the methods' notes cite mostly used earlier builds of the programs."], "on r²SCAN": ["Aligned by the mean electrostatic potential, HSE06's valence-band top lies 0.30 eV below r²SCAN's, and its conduction-band bottom 0.15 eV above r²SCAN's, whose gap is 1.37 eV with the supercell's settings. Unless it is said below, a deep level stays put while those edges move, so its depth changes by that edge's shift.", "With r²SCAN, VASP also relaxed the states that are stable or nearly so in a larger supercell, of 128 atoms whose images lie 13.5 Å apart, and corrected them likewise. That changed their energies by +0.01 eV at +2, +0.09 eV at +1, −0.12 eV at 0 and −0.15 eV at −1. In that cell they and the perfect crystal were last relaxed with four k-points in place of one, which by itself changed their energies by up to 0.10 eV. The results include those changes, while the structures and the relaxation that follows a capture are the first cell's. Any other charge takes the change of the nearest one that was repeated. Counting from the valence-band top, the first cell alone gave (+1/0) at 0.72 eV; (0/−1) at 1.72 eV. A still larger cell might move (+1/0) and the formation energy by up to as much again, either way.", "At a charge of +1, with one unpaired electron and 65% of the atoms' spin on one Ru, it has 4 B at 2.00 to 2.26 Å and 2 As at 2.38 to 2.44 Å. At a charge of 0, with two unpaired electrons and 62% of the atoms' spin on one Ru, it has 4 B at 2.15 to 2.19 Å and 6 As at 2.48 to 2.52 Å. At a charge of −1, with one unpaired electron and 60% of the atoms' spin on one Ru, it has 4 B at 2.14 to 2.22 Å and 6 As at 2.44 to 2.54 Å.", "These energies put the crystal 23 meV per atom above its competing phases of other formulas, which is within the functional's error, so it is taken as level with them, which narrows the chemical potentials' range or fixes them. From its element at 0 K, whatever else that would form, it costs 1.35 eV less.", "By the forces that set off that motion, the phonons' mean energy is 36 meV, and so the Huang–Rhys factor is 7.2. That makes the band 0.23 eV wide at half its height in the cold, and 0.29 eV at 300 K. The two states' parabolas cross 1.1 eV up, which is the classical barrier to capture without light. Any error in HSE06's gap passes into these energies. Stiff modes rule the phonons' mean energy, so the Huang–Rhys factor is a lower bound. This isn't the light of a transition within Ru's own d or f shells, which wasn't calculated. In our tests of an earlier version of this method in GaN, emission peaks were 0.15 to 0.9 eV too low, or 4 to 26% of its gap.", "Where Ru has a partly filled d or f shell, its levels are less sure, since r²SCAN misplaces such a shell.", "With the Fermi level at the valence-band top, the formation energy is 8.43 eV at a charge of +4 and 6.98 eV at +3. By these runs those charges are never stable, and in a larger cell the defect may not keep them.", "At a charge of −2, where it isn't stable, the last carriers may be the band's own, which only so small a cell holds near the defect. The level (0/−1) lies inside r²SCAN's own conduction band, and would leave the gap if it moved with that edge to HSE06's.", "The chemical potentials rest on energies at 0 K in r²SCAN, by our DFT code, of the elements, the host and any competing phases, each relaxed within its symmetry and searched for lower magnetic states in small cells. Those phases were picked from lists of known and predicted crystals by earlier calculations and learned potentials' estimates, so one may have been missed. Unmeasured cells that seem to be only the host with a little of the guest weren't counted."], "on HSE06": ["Our DFT code then relaxed the perfect cell and seven of the defect's structures in HSE06, on the same lattice. The perfect cell's atoms hardly moved. The valence-band top is the perfect cell's highest level, moved by HSE06's step from its k-point to the true top, and the gap of 1.8 eV is HSE06's by our DFT code.", "At each structure's end our DFT code searched for a lower electronic state, with the net spin free. The atoms were held in that search, so it can miss a state that is lower only once they have moved. For the states that count it found none more than 0.03 eV lower.", "With r²SCAN, VASP also relaxed the states that are stable or nearly so in a larger supercell, of 128 atoms whose images lie 13.5 Å apart, and corrected them likewise. That changed their energies by +0.01 eV at +2, +0.09 eV at +1, −0.12 eV at 0 and −0.15 eV at −1. In that cell they and the perfect crystal were last relaxed with four k-points in place of one, which by itself changed their energies by up to 0.10 eV. HSE06 wasn't run in that cell, and its energies at those charges are given the same changes. A still larger cell might move a level by up to as much again, either way. Any other charge takes the change of the nearest one that was repeated.", "As the Fermi level rises through the gap, the defect's charge goes from +1 to 0, then −1. (+1/0) lies 0.43 eV above the valence-band top and 1.40 eV below the conduction-band bottom. (0/−1) lies 1.69 eV above the valence-band top and 0.13 eV below the conduction-band bottom.", "Counting from the valence-band top, the study from r²SCAN's energies, in the same gap, has (+1/0) at 0.51 eV; (0/−1) at 1.68 eV.", "At a charge of +1, with one unpaired electron and 57% of the atoms' spin on one Ru, it has 4 B at 1.98 to 2.27 Å and 1 As at 2.36 Å. At a charge of 0, with two unpaired electrons and 54% of the atoms' spin on one Ru, it has 4 B at 2.14 to 2.19 Å and 6 As at 2.48 to 2.52 Å. At a charge of −1, with one unpaired electron and 54% of the atoms' spin on one Ru, it has 4 B at 2.13 to 2.22 Å and 6 As at 2.42 to 2.54 Å.", "The defect's own relaxation in HSE06 gained 0.01 eV at +4, 0.00 eV at +3, 0.03 eV at +2, 0.02 eV at +1, 0.00 eV at 0, 0.01 eV at −1 and 0.02 eV at −2.", "At a charge of +1 the defect can capture an electron from the conduction-band bottom, which frees 1.40 eV. By the forces that set off that motion, the phonons' mean energy is 32 meV, and so the Huang–Rhys factor is 8.9. That makes the band 0.22 eV wide at half its height in the cold, and 0.30 eV at 300 K. The two states' parabolas cross 1.1 eV up, which is the classical barrier to capture without light. Any error in HSE06's gap passes into these energies. Stiff modes rule the phonons' mean energy, so the Huang–Rhys factor is a lower bound. This isn't the light of a transition within Ru's own d or f shells, which wasn't calculated. This hybrid's light, as it's calculated here, wasn't checked against measurement.", "Where Ru has a partly filled d or f shell, its levels are less sure, since its starting structures and spins come from semilocal functionals, and a hybrid too can misplace such a shell."], "on DD-RSH-CAM": ["Our DFT code then relaxed the perfect cell and seven of the defect's structures in DD-RSH-CAM, on the same lattice. The perfect cell's atoms hardly moved. The valence-band top is the perfect cell's highest level, moved by DD-RSH-CAM's step from its k-point to the true top, and the gap of 1.8 eV is DD-RSH-CAM's by our DFT code. DD-RSH-CAM's share of exact exchange falls from 100% at short range to 11% at long range, which is the inverse of the crystal's electronic permittivity, and is half way between at 0.3 Å.", "At each structure's end our DFT code searched for a lower electronic state, with the net spin free. The atoms were held in that search, so it can miss a state that is lower only once they have moved. For the states that count it found none more than 0.03 eV lower.", "With r²SCAN, VASP also relaxed the states that are stable or nearly so in a larger supercell, of 128 atoms whose images lie 13.5 Å apart, and corrected them likewise. That changed their energies by +0.01 eV at +2, +0.09 eV at +1, −0.12 eV at 0 and −0.15 eV at −1. In that cell they and the perfect crystal were last relaxed with four k-points in place of one, which by itself changed their energies by up to 0.10 eV. DD-RSH-CAM wasn't run in that cell, and its energies at those charges are given the same changes. A still larger cell might move a level by up to as much again, either way. Any other charge takes the change of the nearest one that was repeated.", "Counting from the valence-band top, the study from r²SCAN's energies, in HSE06's gap of 1.8 eV, has (+1/0) at 0.51 eV; (0/−1) at 1.68 eV.", "At a charge of +1, with one unpaired electron and 60% of the atoms' spin on one Ru, it has 4 B at 1.97 to 2.27 Å and 1 As at 2.36 Å. At a charge of 0, with two unpaired electrons and 57% of the atoms' spin on one Ru, it has 4 B at 2.14 to 2.19 Å and 6 As at 2.48 to 2.53 Å. At a charge of −1, with one unpaired electron and 59% of the atoms' spin on one Ru, it has 4 B at 2.13 to 2.22 Å and 6 As at 2.42 to 2.53 Å.", "The defect's own relaxation in DD-RSH-CAM gained 0.00 eV at +4, 0.00 eV at +3, 0.03 eV at +2, 0.02 eV at +1, 0.01 eV at 0, 0.01 eV at −1 and 0.02 eV at −2.", "By the forces that set off that motion, the phonons' mean energy is 31 meV, and so the Huang–Rhys factor is 10. That makes the band 0.23 eV wide at half its height in the cold, and 0.32 eV at 300 K. The two states' parabolas cross 0.99 eV up, which is the classical barrier to capture without light. Any error in DD-RSH-CAM's gap passes into these energies. Stiff modes rule the phonons' mean energy, so the Huang–Rhys factor is a lower bound. This isn't the light of a transition within Ru's own d or f shells, which wasn't calculated. This hybrid's light, as it's calculated here, wasn't checked against measurement.", "Where Ru has a partly filled d or f shell, its levels are less sure, since its starting structures and spins come from semilocal functionals, and a hybrid too can misplace such a shell.", "The level (0/−1) lies so near the conduction-band bottom that the charge −1 may not be stable."]}, "run_times": ["HSE06 single point, with a search for lower states, in our DFT code, 2 runs (54 to 55 atoms): 106 to 134 s each on 8 vCPUs (AMD EPYC).", "HSE06 relaxation, with a search for lower states, in our DFT code, 8 runs (54 to 55 atoms): 50 to 912 s each on 8 vCPUs (AMD EPYC, Intel Xeon).", "HSE06 band edges of the host in our DFT code (2 atoms): 7 s on 16 vCPUs (AMD EPYC).", "DD-RSH-CAM single point, with a search for lower states, in our DFT code, 2 runs (54 to 55 atoms): 122 to 215 s each on 8 vCPUs (AMD EPYC, Intel Xeon).", "DD-RSH-CAM relaxation, with a search for lower states, in our DFT code, 8 runs (54 to 55 atoms): 62 to 1,236 s each on 8 vCPUs (AMD EPYC, Intel Xeon).", "DD-RSH-CAM band edges of the host in our DFT code (2 atoms): 8 s on 16 vCPUs (AMD EPYC).", "HSE06 single point of a reference in our DFT code (2 atoms): 35 s on 8 vCPUs (AMD EPYC).", "r²SCAN single point, with a search for lower states, in our DFT code, 4 runs (54 to 55 atoms): 23 to 74 s each on 8 vCPUs (AMD EPYC, Intel Xeon).", "r²SCAN single point of a reference in our DFT code (2 atoms): 6 s on 8 vCPUs (AMD EPYC)."]}